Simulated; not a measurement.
{"formula": "BaLa2In2S7", "space_group": "Pbam", "property": "relaxed structure and ground state", "method": {"name": "AM05", "program": "VASP 6.6.1", "in_general": "The crystal is relaxed with density functional theory in VASP, a plane-wave PAW code, using AM05, a GGA functional, with spin. DFT starts from a learned potential's guess (PET-MAD or PET-OMat) where that lies near the starting structure, and from the starting structure too where the guess goes far. A few collinear magnetic orders are tried wherever a moment survives, and the relaxation keeps the starting symmetry unless such an order lowers it. All this is at 0 K, for perfectly ordered crystals, without zero-point energy, spin–orbit coupling, a Hubbard U or long-range dispersion forces. VASP gives the energies, forces and stresses, and our own optimiser moves the atoms and the cell, with the stress corrected for the finite cutoff."}, "structure": {"cell": {"a": 11.548, "b": 12.315, "c": 4.052}, "sites": [["Ba", "2a", 0, 0, 0], ["La", "4g", 0.12, 0.3562, 0], ["In", "4h", 0.2088, 0.6231, 0.5], ["S", "2d", 0, 0.5, 0.5], ["S", "4g", 0.1387, 0.7182, 0], ["S", "4h", 0.0839, 0.1951, 0.5], ["S", "4h", 0.2131, 0.9368, 0.5]], "relaxed_in": "AM05", "starting_structure": "a calculated one from the Open Quantum Materials Database", "before_relaxation": {"space_group": "Pbam", "cell": {"a": 11.69, "b": 12.489, "c": 4.09}, "sites": [["Ba", "2a", 0, 0, 0], ["La", "4g", 0.1188, 0.3562, 0], ["In", "4h", 0.2098, 0.622, 0.5], ["S", "2d", 0, 0.5, 0.5], ["S", "4g", 0.1402, 0.7166, 0], ["S", "4h", 0.0841, 0.1959, 0.5], ["S", "4h", 0.2139, 0.9366, 0.5]]}}, "values": {"volume_Å3_per_atom": 24.01, "density_g_per_cm3": 5.01, "band_gap_eV": 1.25, "least_direct_gap_eV": 1.25, "magnetic_order": "none"}, "notes_on_the_results": {"notes": ["Relaxed BaLa₂In₂S₇: space group Pbam, 24 atoms in the primitive cell, 24.01 Å³ per atom, 5.01 g/cm³", "Neighbours: Ba has 10 S (4 at 3.28, 4 at 3.29 and 2 at 3.82 Å). La has 8 S at 2.87 to 3.26 Å. In has 5 S at 2.47 to 2.85 Å. S1 has 2 In at 2.85 Å and 4 La at 3.03 Å. S2 has 2 In at 2.48 Å (110° apart), 2 La at 3.12 and 3.26 Å and 1 Ba at 3.82 Å. S3 and S4 have 1 In at 2.47 to 2.55 Å, 2 La at 2.87 to 2.97 Å and 2 Ba at 3.28 to 3.29 Å. The shortest La–In distance is 4.00 Å.", "Elemental S couldn't be calculated in AM05, so there is no formation energy.", "Magnetism: no moments survive from a start with parallel spins.", "Band gap (AM05): 1.25 eV, direct, at Γ."]}, "run_times": {"this_calculation": ["The learned potential PET-MAD, first guess at the structure, which DFT may not use (24 atoms): 12 s on 4 vCPUs (AMD EPYC).", "VASP, AM05 single point, 2 runs (24 atoms): 3.1 min (12 k-points, spin-polarised, light settings) and 5.4 min (40 k-points) on 32 vCPUs.", "The learned potential PET-OMat, finite-difference Hessian to precondition DFT's relaxation (24 atoms): 11 s on 4 vCPUs (AMD EPYC).", "VASP, AM05 relaxation (24 atoms, 12 k-points, 4 steps): 7.9 min on 32 vCPUs (AMD EPYC).", "VASP, AM05 single point with band energies (24 atoms, 20 k-points, bands at 58 k-points): 9.8 min on 32 vCPUs (AMD EPYC).", "Together these used 14 vCPU-hours."]}}